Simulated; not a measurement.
{"formula": "Li2FeSiO4", "space_group": "Pmn2_1", "property": "surface energy and band edges", "of": {"face": "(1 2 0)", "termination": "Li, with FeO at 0.15 Å, half a plane of O at 0.39 Å and LiO at 1.22 Å beneath it as cut"}, "method": {"name": "r²SCAN+U (U = 2.5 eV on Fe) on a slab, with HSE06 for the band edges that are marked so", "program": "dft", "known_error": "Magnets with a gap are untested, and on ten faces of other crystals ionisation energies were on average 0.8 eV too low in r²SCAN and 0.4 eV off in HSE06, and up to 1.7 and 1.1 too low. No slab in those tests had a U."}, "notes": ["The slab was started in the crystal's magnetic order, and no other was tried at the face.", "The band edges are the crystal's own, and leave out the face's states in the gap.", "The moments are sizes, for each element's outermost atoms, however deep those lie. Each is within a sphere whose radius is about 0.4 of its atom's shortest bond, so a change in that bond at the face changes the value by that alone.", "The cut isn't flat, but goes round some atoms.", "The cut breaks 11.9 Li–O (1.96 Å) and 3.0 Fe–O (1.99 Å) bonds per nm², for the two new faces together.", "The slab is bare and stoichiometric. A learned potential (PET-OMat) chose its cut and starting positions, from which r²SCAN+U relaxed it, with its middle held. A reconstruction may have been missed.", "The remaining notes are on the crystal's structure and ground state.", "In our tests on oxides, the gap in r²SCAN with a U missed measured ones by 0.5 eV on average, and was about as often too wide as too narrow.", "r²SCAN+U can choose the wrong magnetic order, or give one to a crystal that really has none."], "caution": "Some of these results are doubtful; see the notes after them.", "values": {"surface_energy_J_per_m2": 0.7, "ionisation_energy_eV": 4.38, "electron_affinity_eV": 1.29, "ionisation_energy_hse06_eV": 4.61, "electron_affinity_hse06_eV": 0.89, "gap_at_face_eV": 2.97, "empty_surface_states_below_conduction_bottom_eV": 0.12, "tensile_surface_stress_averaged_over_directions_N_per_m": -0.2, "outer_atoms_move_out_from_slab_middle_A": {"Li": -0.11}, "moment_within_spheres_of_topmost_atoms_μB": {"Fe": 3.29}, "their_moment_within_spheres_in_the_crystal_μB": {"Fe": 3.34}}, "structure": {"cell": {"a": 6.282, "b": 5.305, "c": 4.926}, "sites": [["Li", "4b", 0.25, 0.1689, 0], ["Fe", "2a", 0, 0.3211, 0.493], ["Si", "2a", 0, 0.6695, 0.0091], ["O", "2a", 0, 0.3737, 0.9115], ["O", "2a", 0, 0.6795, 0.3406], ["O", "4b", 0.2136, 0.8144, 0.898]], "relaxed_in": "r²SCAN+U (U = 2.5 eV on Fe)", "starting_structure": "a measured one from the Crystallography Open Database", "slab": {"atoms": 256, "thickness_A": 19.5, "surface_cell": {"a": 9.85, "b": 13.64, "gamma": 90.0}}}, "ground_state": {"method": "r²SCAN+U", "program": "dft", "energy_above_hull_meV_per_atom": 0, "magnetic_order": "antiferromagnetic"}, "notes_on_the_results": {"notes": ["Those differ slightly, which adds to the error of any difference between the runs, and can by itself fail a check.", "The lowest of the face's empty states lies only 1.41 eV under the vacuum level, and so may reach well outside the face.", "In HSE06 the crystal and the slab may have their open shells in different states, so its band edges are less sure.", "In the slab's middle, the orbitals that have a U started from the crystal's own filling. Near its faces they went on from a thinner slab's, which had started from that too. The free atoms were slightly shaken. Some or all of the outer Fe ions ended in another filling than the crystal's. The outer ions' other fillings weren't searched, and one may lie lower.", "The remaining notes are on the crystal's structure and ground state.", "The lowest calculated mixture of competing phases rests on the fitted energy of Fe, with which that metal's compounds are usually off by 0.1 eV for each of its atoms, and seldom by over 0.3. Alloys and other metal-rich compounds of Fe are left out in r²SCAN+U, and one of them might lower the mixture."]}, "run_times": {"this_property": ["The learned potential PET-OMat, first guess at the structure, which DFT may not use (32 atoms): 11 s on 4 vCPUs (AMD EPYC).", "The learned potential PET-OMat, screening and relaxations of candidate slabs, 5 runs: from 8 s (at most 96 atoms) to 8.6 min (at most 200 atoms, 6 faces) on 16 vCPUs, summing to 20 min.", "r²SCAN+U relaxation in a fixed cell, 7 runs (spin-polarised): from 40 s (32 atoms, 54 k-points, 5 steps) to 17 min (256 atoms, 4 k-points, cell with vacuum, 6 steps) on 16 vCPUs (AMD EPYC), summing to 28 min.", "r²SCAN+U single point, 12 runs (spin-polarised): from 12 s (32 atoms, 45 k-points) to 7.6 min (256 atoms, 6 k-points, cell with vacuum) on 16 vCPUs (AMD EPYC), summing to 24 min.", "r²SCAN+U single point with band energies, 4 runs (spin-polarised): from 14 s (32 atoms, 36 k-points, bands at 1 k-point) to 19 min (256 atoms, 6 k-points, bands at 14 k-points, cell with vacuum) on 16 vCPUs (AMD EPYC), summing to 29 min.", "r²SCAN+U single point with band energies (32 atoms, 16 k-points, bands at 1 k-point, spin-polarised): 21 s on 4 vCPUs (AMD EPYC).", "HSE06 single point (32 atoms, 16 k-points, spin-polarised): 32 s on 16 vCPUs (AMD EPYC).", "HSE06 single point (64 atoms, 4 k-points, spin-polarised, cell with vacuum): 39 min on 16 vCPUs (AMD EPYC).", "HSE06 single point, 2 runs (spin-polarised, cell with vacuum): 1.9 h (96 atoms, 4 k-points) and 4.1 h (160 atoms, 2 k-points) on 32 vCPUs.", "r²SCAN+U relaxation in a fixed cell (96 atoms, 4 k-points, spin-polarised, cell with vacuum, 6 steps): 27 min on 16 vCPUs (AMD EPYC).", "r²SCAN+U relaxation in a fixed cell (160 atoms, 4 k-points, spin-polarised, cell with vacuum, 5 steps): 42 min on 32 vCPUs (AMD EPYC).", "Together these used 262 vCPU-hours.", "These runs were for 3 cuts of its faces together."]}}